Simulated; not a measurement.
{"property": "capture of carriers at a defect's level", "host": "zinc-blende GaAs", "formula": "GaAs", "space_group": "F-43m", "defect": "B on a site of Ga next to N on a site of As", "symbol": "B_Ga–N_As", "level": "(0/-1)", "method": "Every value is calculated by DFT, and not measured, in our plane-wave PAW DFT code. Each is under its method's name: the screened hybrid HSE06; DD-r²SCAN, which is r²SCAN with a share of 1/ε∞ = 0.086 of unscreened exact exchange; the middle-range hybrid HISS; or plain r²SCAN, whose gap is too narrow. The cell has 216 sites, on r²SCAN's lattice, with one mean-value k-point and smooth cutoffs centred on 480 eV (HSE06 and HISS) and 510 eV (DD-r²SCAN and r²SCAN). The defect's runs and the band edges take large frozen cores for As. Each charge's start came from a search of many sites, shapes and spins in r²SCAN and HSE06, on an earlier build. HSE06 relaxed those starts. To find two states that a downhill path joins, one charge's structure is then given the other charge and relaxed. Each method relaxed both states at those spins, and followed each along the line through the minima, with closed shells kept unpolarised. Lower electronic states were searched for at both minima's structures, and not at the other points. The points take a looser SCF tolerance than the default, which moved a test's energy by under 0.2 meV. Where the carrier leaves its orbital on the defect, the difference of the two curves is extended as a straight line. Levels have Kumagai and Oba's correction (Phys. Rev. B 89, 195205), and count from that method's own band edges. The ions beyond the cell are added, as a second vibration that a point charge displaces, to the relaxation energies, Huang–Rhys factors, light, barriers and cross-sections. Cross-sections follow Alkauskas, Yan and Van de Walle (Phys. Rev. B 90, 075202), on each method's anharmonic curves. All take HSE06's electron–phonon coupling with the bands within 26 meV of the edge, uncorrected for the cell's charge, and a point charge's Sommerfeld factor at HSE06's harmonic mean mass. That analysis is by our own code. There is no spin–orbit coupling, dispersion term, vibrational entropy or narrowing of the gap by vibrations.", "lab_check": {"result": "This kind missed most of the marks that were set before it was compared with measurements. Only its levels passed. The figures are HSE06's, mostly for Si, Ge and GaN, and no gate oxide or silicon nitride was checked.", "levels": "Passed in HSE06 and DD-r²SCAN, and missed in the other two. 55 of 57 were found, and missed by 0.13 eV on average (10% of the gap), and by up to 0.67. DD-r²SCAN's missed by 0.13, HISS's by 0.18 and r²SCAN's by 0.28. Differences within a host missed by 0.14 eV, which is 90% of their mean size, though those over 0.2 eV had the right sign in 93% of pairs. The only three in oxides (Ga₂O₃ and ZnO) were all about 0.4 eV too shallow (34 to 71% of their depth). HSE06's gaps of GaN and AlN are 8% too narrow, and the other hybrids' 5 to 16% too wide. Oxides' gaps may be further off.", "relaxation_energies": "Missed. 20 were too large by 0.17 eV on average (53% of the measured mean), as an offset and not a factor, and the other hybrids' were larger still. In GaN about 0.07 eV of that comes from how the measured ones are defined. Changes within a host were good to 28%, and those over 0.1 eV had the right sign in 96% of pairs. Ten phonon energies were 37% too low, largely as they leave out the ions beyond the cell.", "light": "Missed. All 16 energies were too low, by 0.45 eV on average (17%; DD-r²SCAN's missed by 12% and HISS's by 11%) and by up to 1.3 in ZnO, though changes over 0.2 eV within a host all had the right sign. Ten widths in GaN were within 11% on average, but their order was unreliable.", "cross_sections": "Missed badly. 30 of 44 got a value. The 16 that release under three times their relaxation energy were off by a median factor of 10, and by up to 10⁵. The other 14 were off by a median factor of about 6,000, and by up to 10¹⁰ or more, nearly all too low, as were all 7 at attractive centres.", "barriers": "Missed. The cross-sections' own had a value for only 11, which missed by 0.02 eV on average, or as much as their size. Of the 16 classical barriers on the curves, 8 were under 0.1 eV, and the rest were 0.12 to 2.3 eV. So a high barrier or a small cross-section here doesn't show that the real capture is slow."}, "known_error": "A random sample, of 69 levels of 25 defects, was repeated in HSE06 in a cell about twice as large, at one k-point. In gaps over 2 eV the levels moved by 0.3% of the gap on average, the relaxation energies by 1.5% of their mean and the barriers by 5% of theirs. In narrower gaps those were 1.3%, 7% and 27%, the last mostly in a few cases. Cross-sections typically moved under twofold, but at worst by over 10⁵ (in Ge). By the later, fuller set of those repeats, about one in nine distances between the minima, and one in seven Huang–Rhys factors, moved by 10% or more. Searching 26 crossings in all coordinates changed their barriers by about 20% of their mean, and lowered 5 by over 0.1 eV. In a small cell, VASP's HSE06 repeated 172 sums of the two relaxation energies to 0.3% of their mean in the wider gaps, and to 0.5% in the narrower. In one more it ended in another electronic state, and was 55% higher. A barrier that rests on an extended curve is rough. Searching 61 defects again, with three times the random moves, found a lower state at 7 of their 183 stable charges (4%).", "definitions": "Q is the mass-weighted distance along the straight line from the higher charge's minimum (x = 0) to the lower's (x = 1). A charge's relaxation energy is its energy at the other's structure above its own minimum. Its phonon energy is from the cell's curvature along Q about that minimum, and its Huang–Rhys factor counts the phonons in its relaxation. A barrier on the curves is the least classical energy at which the two states meet, with the carrier at its band's edge. Tunnelling or a crossing off the line can make a real activation energy far lower, and a repulsive centre's field adds to it. Marcus's is (released − λ)²/4λ, for the mean relaxation energy λ, where the two are within twofold. A capture is inverted if it releases more than the final charge's relaxation energy. Light's energies are vertical ones, between the level and that band's edge. They're given where they lie in the gap and both charges keep the carrier on the defect, and don't show that it glows. A width is at half height, for a Gaussian. It takes one vibration along the line for all those in the cell, and so is narrower than they would give wherever soft and stiff ones both take part. A cross-section is for direct capture by many phonons alone, into one final structure, and is the coefficient over √(3kT/m), with the density-of-states mass. It leaves out capture through excited or hydrogen-like states, other vibrations, Auger capture and light, so a real one can be far larger. The carrier is taken to be in its band, though many oxides trap holes by themselves. A host's atom between the sites, with an empty site beside it, has sometimes just swung aside by about 1 Å, with its bonds whole. A small v is a vacancy.", "notes_with_values_in_HSE06_unless_they_name_another_method": ["Some of these results are doubtful; see the notes after them."], "band_gap_eV": {"HSE06": 1.35, "DD-r²SCAN": 1.35, "HISS": 1.72, "r²SCAN": 0.96}, "level_above_valence_band_eV": {"HSE06": 0.06, "DD-r²SCAN": 0.1, "HISS": 0.34}, "distance_between_the_minima_u½Å": {"HSE06": 2.76, "DD-r²SCAN": 2.31, "HISS": 4.43}, "longest_move_of_an_atom_Å": {"HSE06": 0.19, "DD-r²SCAN": 0.15, "HISS": 0.38}, "part_of_each_relaxation_energy_from_ions_beyond_the_cell_eV": 0.01, "states": [{"charge": 0, "net_spin_μB": 0, "structure_in_HSE06": "One B lies 0.63 Å from a 4-fold site of As, with 1 N at 1.29 Å and 1 Ga at 2.04 Å. One N lies 0.82 Å from a 4-fold site of As, with 1 B at 1.29 Å and 2 Ga at 2.00 to 2.01 Å. A 4-fold site of Ga is empty, 2.79 Å from the B and 2.92 Å from the N. Those two atoms are 1.29 Å apart.", "relaxation_is_a_rough_one_from_an_extended_curve_in": "HISS", "relaxation_energy_eV": {"HSE06": 0.07, "DD-r²SCAN": 0.06, "HISS": 0.29}, "phonon_energy_meV": {"HSE06": 8, "DD-r²SCAN": 9, "HISS": 12}, "Huang_Rhys_factor": {"HSE06": 7.3, "DD-r²SCAN": 5.7, "HISS": 23.0}}, {"charge": -1, "net_spin_μB": 1, "structure_in_HSE06": "One B lies 0.63 Å from a 4-fold site of As, with 1 N at 1.29 Å and 1 Ga at 2.04 Å. One N lies 0.82 Å from a 4-fold site of As, with 1 B at 1.29 Å and 2 Ga at 2.00 to 2.01 Å. A 4-fold site of Ga is empty, 2.79 Å from the B and 2.94 Å from the N. Those two atoms are 1.29 Å apart.", "relaxation_energy_eV": {"HSE06": 0.06, "DD-r²SCAN": 0.05, "HISS": 0.39}, "phonon_energy_meV": {"HSE06": 9, "DD-r²SCAN": 9, "HISS": 14}, "Huang_Rhys_factor": {"HSE06": 5.9, "DD-r²SCAN": 4.0, "HISS": 28.0}}], "electron_capture": {"reaction": "B_Ga–N_As(0) + e⁻ → B_Ga–N_As(-1)", "centre": "neutral", "energy_released_eV": {"HSE06": 1.29, "DD-r²SCAN": 1.25, "HISS": 1.38}, "barrier_rests_on_an_extended_curve_in": "HSE06 and DD-r²SCAN", "barrier_on_the_curves_eV": {"HSE06": "over 2.5", "DD-r²SCAN": "over 2.5", "HISS": "not found, as the level stops moving"}, "Marcus's_barrier_eV": {"HSE06": "over 2.5", "DD-r²SCAN": "over 2.5", "HISS": 0.79}, "emitted_light_eV": {"HSE06": 1.23, "DD-r²SCAN": 1.2, "HISS": 0.99}, "its_width_at_0_K_eV": {"HSE06": 0.07, "DD-r²SCAN": 0.06}, "absorbed_light_that_frees_the_carrier_eV": {"DD-r²SCAN": 1.31}, "doubts_on_the_cross_section": "In HSE06 the capture releases over three times its relaxation energy, where one vibration gives far too little, and other routes usually take over.", "direct_multiphonon_cross_section_at_300_K_cm²": {"HSE06": "under 1e-24", "DD-r²SCAN": "under 1e-24"}, "in_HSE06": {"coupling_eV_per_u½Å": 0.0008, "coupling_taken_at": "B_Ga–N_As(-1)", "Sommerfeld_factor_at_300_K": 1.0}}, "hole_capture": {"reaction": "B_Ga–N_As(-1) + h⁺ → B_Ga–N_As(0)", "centre": "attractive", "energy_released_eV": {"HSE06": 0.06, "DD-r²SCAN": 0.1, "HISS": 0.34}, "barrier_rests_on_an_extended_curve_in": "DD-r²SCAN and HISS", "barrier_on_the_curves_eV": {"HSE06": 0.0, "DD-r²SCAN": 0.01, "HISS": 0.0}, "Marcus's_barrier_eV": {"HSE06": 0.0, "DD-r²SCAN": 0.01, "HISS": 0.0}, "absorbed_light_that_frees_the_carrier_eV": {"HSE06": 0.12, "DD-r²SCAN": 0.15, "HISS": 0.73}, "no_cross_section": "No usable electron–phonon coupling was obtained."}, "agreement_between_methods": {"the_level_lies": {"in the gap's lower half": "HSE06, DD-r²SCAN and HISS"}, "the_lower_barrier_on_the_curves_is": {"the hole's": "HSE06 and DD-r²SCAN"}, "the_electron's_capture_is": {"inverted": "HSE06, DD-r²SCAN and HISS"}, "the_hole's_capture_is": {"not inverted": "HSE06", "inverted": "DD-r²SCAN and HISS"}, "range_of_λ_among_the_hybrids_as_percent_of_its_mean": 184}, "atoms_in_HSE06": {"orbital_that_takes_the_carrier": "By Löwdin's projections at x = 0.5 and one k-point, which can make like atoms differ, it has 23% on As3 (mostly p) and 12% on As2 (mostly p), and 26% on the half of the atoms that is furthest from the defect.", "bonds_and_near_distances_that_change_most_Å_from_0_to_-1": ["As2–Ga4 2.500 → 2.448", "Ga5–As3 2.508 → 2.460", "Ga5–As5 2.505 → 2.475", "As6–Ga6 2.481 → 2.457", "Ga4–As6 2.506 → 2.482", "As4–Ga4 2.448 → 2.471"], "columns": "atom | place at x = 0, in Å from the defect's middle | move to x = 1, in Å | moments at x = 0 and 1, in μB | Bader charges likewise", "nearest_atoms": ["B1 | 0.00 0.76 0.76 | 0.00 0.00 0.00 | 0.00 0.00 | 0.97 0.97", "N1 | 1.11 0.29 0.29 | 0.01 0.01 0.01 | 0.00 0.00 | -2.00 -2.00", "Ga1 | 1.87 -0.99 1.64 | 0.01 0.00 -0.01 | 0.00 0.00 | 1.06 1.05", "Ga2 | 1.86 1.65 -0.98 | 0.01 -0.01 -0.01 | 0.00 0.00 | 1.05 1.04", "Ga3 | -1.32 1.88 1.84 | -0.01 0.00 0.00 | 0.00 0.00 | 0.82 0.82", "As1 | -2.37 0.17 -2.24 | -0.03 0.01 0.01 | 0.00 0.04 | -0.66 -0.67", "As2 | 0.12 -2.41 -2.28 | 0.00 0.08 0.02 | 0.00 0.06 | -0.58 -0.64", "As3 | -2.38 -2.39 0.19 | -0.14 -0.03 0.11 | 0.00 0.47 | -0.58 -0.58", "Ga4 | 1.60 -1.07 -3.79 | 0.02 -0.08 -0.01 | 0.00 0.02 | 0.79 0.79", "Ga5 | -3.88 -1.04 1.67 | -0.07 0.01 0.06 | 0.00 0.03 | 0.79 0.80", "As4 | 0.26 0.36 -5.25 | 0.03 -0.02 0.01 | 0.00 0.01 | -0.81 -0.82", "As5 | -5.32 -2.46 3.14 | -0.04 0.00 0.04 | 0.00 0.05 | -0.78 -0.80", "As6 | 3.08 -2.47 -5.25 | 0.03 0.00 -0.03 | 0.00 0.01 | -0.78 -0.81", "Ga6 | 4.52 -1.05 -6.69 | 0.01 -0.01 -0.01 | 0.00 0.00 | 0.81 0.81"]}, "curves_in_HSE06": {"columns": "x | Q in u½Å | the cell's energy in eV above its own minimum, of B_Ga–N_As(0) | of B_Ga–N_As(-1). Brackets mark a point that the curve leaves out, as one charge's electrons are changing their state there or before it, and a dash one that wasn't obtained.", "points": ["-5.28 | -14.58 | 2.607 | (3.276)", "-4.02 | -11.11 | 1.421 | (1.980)", "-2.80 | -7.73 | 0.635 | 1.002", "-1.52 | -4.19 | 0.168 | 0.350", "0.00 | 0.00 | 0.000 | 0.050", "0.25 | 0.69 | 0.004 | 0.030", "0.50 | 1.38 | 0.015 | 0.015", "0.75 | 2.07 | 0.033 | 0.004", "1.00 | 2.76 | 0.057 | 0.000", "2.49 | 6.87 | (0.364) | 0.219", "3.40 | 9.39 | (0.762) | 0.619", "4.50 | 12.44 | (1.520) | 1.406", "5.66 | 15.66 | – | 2.600"]}, "host_crystal": {"primitive_cell_Å": ["2.8340 -2.8341 0.0000", "-2.8340 0.0000 -2.8340", "2.8340 2.8341 0.0000"], "supercell_matrix": [[3, 6, 3], [3, 0, 3], [3, 0, -3]], "nearest_image_Å": 17, "means_over_directions_in_r²SCAN": {"optical_permittivity": 11.67, "static_permittivity": 13.6, "mean_longitudinal_optical_phonon_meV": 36}, "masses_of_one_band_and_valley_in_HSE06": {"electron": {"density_of_states": 0.061, "harmonic_mean": 0.061}, "hole": {"density_of_states": 0.58, "harmonic_mean": 0.13}}}, "notes_on_the_results": {"notes_with_values_in_HSE06_unless_they_name_another_method": ["This B_Ga–N_As(0) lies 1.06 eV above the lowest that was found at that charge, and so is metastable. The level between the two charges' lowest states is at 1.12 eV from the valence band's edge.", "B_Ga–N_As(-1) is never the lowest charge (a negative U), by at least 0.33 eV: 0 and -2 are equal at 0.79 eV from the valence band's edge.", "In the search for starts this pair at 0 and -1 lay above its separated parts at every Fermi level, so there it isn't bound, and would last only while they can't move.", "In HSE06 and DD-r²SCAN part of the carrier's orbital lies far from the defect's middle, so its values may depend on the cell's size.", "In HISS an atom ended over 0.25 Å from its start, so the values are for another structure than HSE06's.", "In HISS the level stops moving along the line before it reaches the conduction band. An excited state, which an extended curve may follow, or other motions could still take it there, so this doesn't show that electrons are captured slowly.", "In HISS the curves leave out one or more points at or between the minima, from where the energy or slope breaks from their trend, so barriers beyond that are less sure.", "In r²SCAN a carrier spread over the cell on relaxing, so there are no values.", "In this host bonds that should be equal can come out slightly unequal. "]}, "run_times": ["HSE06 relaxation and search for lower electronic states in our DFT code, 4 runs (216 atoms): 46 to 97 s each on one H100.", "HSE06 in our DFT code: both charges' relaxations, the points of both curves, and the searches for lower electronic states (216 atoms): 520 s on one H100.", "HSE06 relaxation of the perfect supercell, and band edges in the primitive cell, in our DFT code (216 atoms): 14 s on one H200.", "HSE06 electron–phonon couplings with the band edges in our DFT code (216 atoms): 512 s on one H100.", "DD-r²SCAN in our DFT code: both charges' relaxations, the points of both curves, and the searches for lower electronic states (216 atoms): 645 s on one H100.", "DD-r²SCAN relaxation of the perfect supercell, and band edges in the primitive cell, in our DFT code (216 atoms): 17 s on one H100.", "HISS in our DFT code: both charges' relaxations, the points of both curves, and the searches for lower electronic states (216 atoms): 836 s on one H100.", "HISS relaxation of the perfect supercell, and band edges in the primitive cell, in our DFT code (216 atoms): 37 s on one H100.", "r²SCAN in our DFT code: both charges' relaxations, the points of both curves, and the searches for lower electronic states (216 atoms): 3,409 s on 32 vCPUs (Intel Xeon 6975P-C).", "r²SCAN relaxation of the perfect supercell, and band edges in the primitive cell, in our DFT code (216 atoms): 69 s on 32 vCPUs (AMD EPYC 9755)."]}